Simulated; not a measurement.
{"series": "one dangling bond's passivants (at H114, a dangling bond on Si, backed by two Ge and one O) in a stack of HfO₂/SiO₂ on Si₀.₇₅Ge₀.₂₅(001), by the passivant", "what_changes": "the passivant", "about": "These values are gathered from the members' own records, and the series may have further members that aren't given here. A pair of members is compared in the methods that have both. The methods disagree on it if two put it in opposite orders, each by more than any stated margin, and it's otherwise too close to tell if one is within that margin. Signs are counted likewise. A percentage is null where the mean size is within the margin. Agreement between methods doesn't show that they're right.", "quantities": [{"quantity": "the energy that passivation takes up, in eV, with atoms exchanged with their elements and the Fermi level at mid-gap in Si₀.₇₅Ge₀.₂₅", "methods_and_checks": ["Plane-wave PAW DFT, with waves that fade out about a cutoff of 510 eV and end at 561, the one k-point (¼, ¼, ¼) and 0.01 eV of Gaussian smearing. The meta-GGA r²SCAN and the screened hybrid HSE06 each relaxed all the atoms, at a fixed lattice. The learned potential PET-MAD proposed the forms. Each defect is in its lowest held charge, and a group such as OH is whole unless a note says otherwise. A layer's band edges are calculated apart, in the same functional on a k-mesh, and lined up by the potential at its inner atoms. They are the bulk material's, and lack a thin layer's confinement, though a monolayer's are those of the lone sheet. A crystal's have r²SCAN's shift from spin–orbit coupling, which nothing else has, and a glass's lie in the tails of its bands. Against 10 measured activation energies of H₂'s reaction with dangling bonds and of the H's loss, with zero-point terms, HSE06 was 0.35 eV off on average (16% of their size). That missed our marks, but beat predicting no change between like cases. The others' mean misses were: HISS 0.36 eV (17%), r²SCAN 0.39 eV (18%). At the Si and Ge of a channel, its barriers counted from H₂ in the gas were on average 0.33 eV too low (21%), and its energies to free an H atom 0.48 eV too high (18%). Some of the measured barriers count from H₂ dissolved in the oxide, which could move that first error by 0.1 eV (6%) either way. Those are all in Si, SiGe, SiC or SiO₂, and no other material's, passivant's or step's energy was checked. r²SCAN's anharmonic X–H stretches were on average 2.6% from 12 measured ones, some of them on free surfaces. That failed our check, as it did no better between like cases than predicting no change. Against 10 measured levels of dangling bonds at Si and SiC under SiO₂, HSE06 was 0.58 eV off on average (28% of the gap). That failed our check, as it did no better between like cases than predicting no change. On Si its +1/0 levels were on average 0.31 eV too low (28%), and its 0/−1 levels 0.13 eV too high (12%). On SiC those of a C adatom over a second-layer C, which may not be the measured centre, were 2.01 eV too high (62%). Against 46 measured levels of main-group defects in bulk crystals, placed in the middle of such stacks' channels, HSE06 gave a value for 43, and was 0.13 eV off on average (7% of the gap). That missed our marks, but beat predicting no change between like cases. Against 24 measured levels of transition metals placed likewise, HSE06 was 0.18 eV off on average (13% of the gap). That passed our check. Against 9 measured levels in insulators, which are less surely assigned, HSE06 gave a value for 7, and was 0.54 eV off on average (8% of the insulator's calculated gap), mostly too low. That missed our marks, but beat predicting no change between like cases. Against 36 measured valence offsets at insulators, HSE06 was 0.73 eV off on average (36% of their size), mostly too low. That missed our marks, but beat predicting no change between like cases. HSE06's isotropic hyperfine couplings were a median of 22% from 9 measured ones. That missed our marks, but beat predicting no change between like cases. For HfO₂/SiO₂ on Si₀.₇₅Ge₀.₂₅(001), the HSE06 barrier for holes from amorphous HfO₂ into amorphous SiO₂, as a mean over its interfaces, is 0.54 eV (53%) under the median of 2 laboratories' measurements. "], "members": [{"member": "Al in place of the Si", "HSE06": -0.72, "HISS": -0.81, "r²SCAN": -0.71}, {"member": "As in place of the Si", "HSE06": -0.17, "HISS": -0.12, "r²SCAN": -0.08}, {"member": "B in place of the Si", "HSE06": -0.4, "HISS": -0.35, "r²SCAN": -0.33}, {"member": "Br", "note": "The stack was built round an H atom at this site, so a larger passivant may have less room than one that was there as the insulator grew.", "HSE06": -2.53, "HISS": -2.68, "r²SCAN": -2.71}, {"member": "CH₃", "note": "The stack was built round an H atom at this site, so a larger passivant may have less room than one that was there as the insulator grew.", "HSE06": -2.35, "HISS": -2.51, "r²SCAN": -2.33}, {"member": "Cl", "note": "The stack was built round an H atom at this site, so a larger passivant may have less room than one that was there as the insulator grew.", "HSE06": -3.05, "HISS": -3.2, "r²SCAN": -3.19}, {"member": "F", "note": "The stack was built round an H atom at this site, so a larger passivant may have less room than one that was there as the insulator grew.", "HSE06": -5.45, "HISS": -5.72, "r²SCAN": -5.51}, {"member": "H", "HSE06": -1.38, "HISS": -1.45, "r²SCAN": -1.33}, {"member": "NH₂", "note": "The stack was built round an H atom at this site, so a larger passivant may have less room than one that was there as the insulator grew.", "HSE06": -2.8, "HISS": -3.03, "r²SCAN": -2.82}, {"member": "O", "note": "At mid-gap HSE06 has the charge 0 when bare, and −1 with the passivant. The stack was built round an H atom at this site, so a larger passivant may have less room than one that was there as the insulator grew. In HSE06 the passivant isn't only a cap, as it also bonds to other atoms: in charge −1, Si185. Such a charge's energies aren't those of one bond. With the passivant: In HSE06 these atoms have left their sites in the clean stack, by up to 1.5 Å: in charge −1, Si185. The energies and levels of such a charge include that rearrangement.", "HSE06": -3.68, "HISS": -3.73, "r²SCAN": -3.91}, {"member": "OH", "note": "The stack was built round an H atom at this site, so a larger passivant may have less room than one that was there as the insulator grew.", "HSE06": -4.81, "HISS": -5.06, "r²SCAN": -4.84}, {"member": "P in place of the Si", "HSE06": -0.42, "HISS": -0.36, "r²SCAN": -0.3}, {"member": "S", "note": "At mid-gap HSE06 has the charge 0 when bare, and −1 with the passivant. The stack was built round an H atom at this site, so a larger passivant may have less room than one that was there as the insulator grew.", "HSE06": -1.57, "HISS": -1.58, "r²SCAN": -1.79}, {"member": "SH", "note": "The stack was built round an H atom at this site, so a larger passivant may have less room than one that was there as the insulator grew.", "HSE06": -2.11, "HISS": -2.28, "r²SCAN": -2.16}, {"member": "Sb in place of the Si", "HSE06": -0.06, "HISS": -0.02, "r²SCAN": -0.07}], "agreement": {"margin": 0.05, "all methods": {"on_each_member's_sign": {"agree": 14, "disagree": 0, "too_close_to_tell": 1}, "on_each_pair's_order": {"agree": 103, "disagree": 0, "too_close_to_tell": 2}}, "HISS against HSE06": {"on_each_member's_sign": {"agree": 14, "disagree": 0, "too_close_to_tell": 1}, "on_each_pair's_order": {"agree": 104, "disagree": 0, "too_close_to_tell": 1}, "mean_difference": -0.0933, "mean_absolute_difference_as_percent_of_the_mean_size": 5.7, "mean_absolute_difference_in_changes_between_members_as_percent_of_their_mean_size": 7.0}, "r²SCAN against HSE06": {"on_each_member's_sign": {"agree": 15, "disagree": 0}, "on_each_pair's_order": {"agree": 103, "disagree": 0, "too_close_to_tell": 2}, "mean_difference": -0.0387, "mean_absolute_difference_as_percent_of_the_mean_size": 4.1, "mean_absolute_difference_in_changes_between_members_as_percent_of_their_mean_size": 6.6}}}, {"quantity": "the binding energy against the free atoms or radicals, in eV, with the Fermi level at mid-gap in Si₀.₇₅Ge₀.₂₅", "methods_and_checks": ["Plane-wave PAW DFT, with waves that fade out about a cutoff of 510 eV and end at 561, the one k-point (¼, ¼, ¼) and 0.01 eV of Gaussian smearing. The meta-GGA r²SCAN and the screened hybrid HSE06 each relaxed all the atoms, at a fixed lattice. The learned potential PET-MAD proposed the forms. Each defect is in its lowest held charge, and a group such as OH is whole unless a note says otherwise. A layer's band edges are calculated apart, in the same functional on a k-mesh, and lined up by the potential at its inner atoms. They are the bulk material's, and lack a thin layer's confinement, though a monolayer's are those of the lone sheet. A crystal's have r²SCAN's shift from spin–orbit coupling, which nothing else has, and a glass's lie in the tails of its bands. Against 10 measured activation energies of H₂'s reaction with dangling bonds and of the H's loss, with zero-point terms, HSE06 was 0.35 eV off on average (16% of their size). That missed our marks, but beat predicting no change between like cases. The others' mean misses were: HISS 0.36 eV (17%), r²SCAN 0.39 eV (18%). At the Si and Ge of a channel, its barriers counted from H₂ in the gas were on average 0.33 eV too low (21%), and its energies to free an H atom 0.48 eV too high (18%). Some of the measured barriers count from H₂ dissolved in the oxide, which could move that first error by 0.1 eV (6%) either way. Those are all in Si, SiGe, SiC or SiO₂, and no other material's, passivant's or step's energy was checked. r²SCAN's anharmonic X–H stretches were on average 2.6% from 12 measured ones, some of them on free surfaces. That failed our check, as it did no better between like cases than predicting no change. Against 10 measured levels of dangling bonds at Si and SiC under SiO₂, HSE06 was 0.58 eV off on average (28% of the gap). That failed our check, as it did no better between like cases than predicting no change. On Si its +1/0 levels were on average 0.31 eV too low (28%), and its 0/−1 levels 0.13 eV too high (12%). On SiC those of a C adatom over a second-layer C, which may not be the measured centre, were 2.01 eV too high (62%). Against 46 measured levels of main-group defects in bulk crystals, placed in the middle of such stacks' channels, HSE06 gave a value for 43, and was 0.13 eV off on average (7% of the gap). That missed our marks, but beat predicting no change between like cases. Against 24 measured levels of transition metals placed likewise, HSE06 was 0.18 eV off on average (13% of the gap). That passed our check. Against 9 measured levels in insulators, which are less surely assigned, HSE06 gave a value for 7, and was 0.54 eV off on average (8% of the insulator's calculated gap), mostly too low. That missed our marks, but beat predicting no change between like cases. Against 36 measured valence offsets at insulators, HSE06 was 0.73 eV off on average (36% of their size), mostly too low. That missed our marks, but beat predicting no change between like cases. HSE06's isotropic hyperfine couplings were a median of 22% from 9 measured ones. That missed our marks, but beat predicting no change between like cases. For HfO₂/SiO₂ on Si₀.₇₅Ge₀.₂₅(001), the HSE06 barrier for holes from amorphous HfO₂ into amorphous SiO₂, as a mean over its interfaces, is 0.54 eV (53%) under the median of 2 laboratories' measurements. "], "members": [{"member": "Br", "note": "The stack was built round an H atom at this site, so a larger passivant may have less room than one that was there as the insulator grew.", "HSE06": 3.67, "HISS": 3.74, "r²SCAN": 3.86}, {"member": "CH₃", "note": "The stack was built round an H atom at this site, so a larger passivant may have less room than one that was there as the insulator grew.", "HSE06": 3.46, "HISS": 3.51, "r²SCAN": 3.44}, {"member": "Cl", "note": "The stack was built round an H atom at this site, so a larger passivant may have less room than one that was there as the insulator grew.", "HSE06": 4.35, "HISS": 4.4, "r²SCAN": 4.49}, {"member": "F", "note": "The stack was built round an H atom at this site, so a larger passivant may have less room than one that was there as the insulator grew.", "HSE06": 6.23, "HISS": 6.36, "r²SCAN": 6.37}, {"member": "H", "HSE06": 3.64, "HISS": 3.72, "r²SCAN": 3.66}, {"member": "NH₂", "note": "The stack was built round an H atom at this site, so a larger passivant may have less room than one that was there as the insulator grew.", "HSE06": 4.28, "HISS": 4.38, "r²SCAN": 4.3}, {"member": "O", "note": "At mid-gap HSE06 has the charge 0 when bare, and −1 with the passivant. The stack was built round an H atom at this site, so a larger passivant may have less room than one that was there as the insulator grew. In HSE06 the passivant isn't only a cap, as it also bonds to other atoms: in charge −1, Si185. Such a charge's energies aren't those of one bond. With the passivant: In HSE06 these atoms have left their sites in the clean stack, by up to 1.5 Å: in charge −1, Si185. The energies and levels of such a charge include that rearrangement.", "HSE06": 6.4, "HISS": 6.26, "r²SCAN": 6.74}, {"member": "OH", "note": "The stack was built round an H atom at this site, so a larger passivant may have less room than one that was there as the insulator grew.", "HSE06": 5.2, "HISS": 5.29, "r²SCAN": 5.29}, {"member": "S", "note": "At mid-gap HSE06 has the charge 0 when bare, and −1 with the passivant. The stack was built round an H atom at this site, so a larger passivant may have less room than one that was there as the insulator grew.", "HSE06": 4.41, "HISS": 4.27, "r²SCAN": 4.74}, {"member": "SH", "note": "The stack was built round an H atom at this site, so a larger passivant may have less room than one that was there as the insulator grew.", "HSE06": 3.46, "HISS": 3.52, "r²SCAN": 3.6}], "agreement": {"margin": 0.05, "all methods": {"on_each_member's_sign": {"agree": 10, "disagree": 0}, "on_each_pair's_order": {"agree": 39, "disagree": 3, "too_close_to_tell": 3}}, "HISS against HSE06": {"on_each_member's_sign": {"agree": 10, "disagree": 0}, "on_each_pair's_order": {"agree": 39, "disagree": 3, "too_close_to_tell": 3}, "mean_difference": 0.035, "mean_absolute_difference_as_percent_of_the_mean_size": 2.0, "mean_absolute_difference_in_changes_between_members_as_percent_of_their_mean_size": 7.9}, "r²SCAN against HSE06": {"on_each_member's_sign": {"agree": 10, "disagree": 0}, "on_each_pair's_order": {"agree": 43, "disagree": 0, "too_close_to_tell": 2}, "mean_difference": 0.139, "mean_absolute_difference_as_percent_of_the_mean_size": 3.2, "mean_absolute_difference_in_changes_between_members_as_percent_of_their_mean_size": 11.5}}}, {"quantity": "the level 0/−1 with the passivant, in eV over the valence edge of Si₀.₇₅Ge₀.₂₅", "methods_and_checks": ["Plane-wave PAW DFT, with waves that fade out about a cutoff of 510 eV and end at 561, the one k-point (¼, ¼, ¼) and 0.01 eV of Gaussian smearing. The meta-GGA r²SCAN and the screened hybrid HSE06 each relaxed all the atoms, at a fixed lattice. The learned potential PET-MAD proposed the forms. Each defect is in its lowest held charge, and a group such as OH is whole unless a note says otherwise. A layer's band edges are calculated apart, in the same functional on a k-mesh, and lined up by the potential at its inner atoms. They are the bulk material's, and lack a thin layer's confinement, though a monolayer's are those of the lone sheet. A crystal's have r²SCAN's shift from spin–orbit coupling, which nothing else has, and a glass's lie in the tails of its bands. Against 10 measured activation energies of H₂'s reaction with dangling bonds and of the H's loss, with zero-point terms, HSE06 was 0.35 eV off on average (16% of their size). That missed our marks, but beat predicting no change between like cases. The others' mean misses were: HISS 0.36 eV (17%), r²SCAN 0.39 eV (18%). At the Si and Ge of a channel, its barriers counted from H₂ in the gas were on average 0.33 eV too low (21%), and its energies to free an H atom 0.48 eV too high (18%). Some of the measured barriers count from H₂ dissolved in the oxide, which could move that first error by 0.1 eV (6%) either way. Those are all in Si, SiGe, SiC or SiO₂, and no other material's, passivant's or step's energy was checked. r²SCAN's anharmonic X–H stretches were on average 2.6% from 12 measured ones, some of them on free surfaces. That failed our check, as it did no better between like cases than predicting no change. Against 10 measured levels of dangling bonds at Si and SiC under SiO₂, HSE06 was 0.58 eV off on average (28% of the gap). That failed our check, as it did no better between like cases than predicting no change. On Si its +1/0 levels were on average 0.31 eV too low (28%), and its 0/−1 levels 0.13 eV too high (12%). On SiC those of a C adatom over a second-layer C, which may not be the measured centre, were 2.01 eV too high (62%). Against 46 measured levels of main-group defects in bulk crystals, placed in the middle of such stacks' channels, HSE06 gave a value for 43, and was 0.13 eV off on average (7% of the gap). That missed our marks, but beat predicting no change between like cases. Against 24 measured levels of transition metals placed likewise, HSE06 was 0.18 eV off on average (13% of the gap). That passed our check. Against 9 measured levels in insulators, which are less surely assigned, HSE06 gave a value for 7, and was 0.54 eV off on average (8% of the insulator's calculated gap), mostly too low. That missed our marks, but beat predicting no change between like cases. Against 36 measured valence offsets at insulators, HSE06 was 0.73 eV off on average (36% of their size), mostly too low. That missed our marks, but beat predicting no change between like cases. HSE06's isotropic hyperfine couplings were a median of 22% from 9 measured ones. That missed our marks, but beat predicting no change between like cases. For HfO₂/SiO₂ on Si₀.₇₅Ge₀.₂₅(001), the HSE06 barrier for holes from amorphous HfO₂ into amorphous SiO₂, as a mean over its interfaces, is 0.54 eV (53%) under the median of 2 laboratories' measurements. "], "members": [{"member": "O", "note": "In HSE06 these two charges are never the lowest together. The stack was built round an H atom at this site, so a larger passivant may have less room than one that was there as the insulator grew. In HSE06 the passivant isn't only a cap, as it also bonds to other atoms: in charge −1, Si185. Such a charge's energies aren't those of one bond. With the passivant: In HSE06 these atoms have left their sites in the clean stack, by up to 1.5 Å: in charge −1, Si185. The energies and levels of such a charge include that rearrangement.", "HSE06": -0.27, "HISS": -0.22, "TASK": -0.19, "r²SCAN": -0.32}, {"member": "S", "note": "The stack was built round an H atom at this site, so a larger passivant may have less room than one that was there as the insulator grew.", "HSE06": 0.02, "HISS": 0.06}], "agreement": {"margin": 0.05, "HISS against HSE06": {"on_each_member's_sign": {"agree": 1, "disagree": 0, "too_close_to_tell": 1}, "on_each_pair's_order": {"agree": 1, "disagree": 0}, "mean_difference": 0.045, "mean_absolute_difference_as_percent_of_the_mean_size": 31.0, "mean_absolute_difference_in_changes_between_members_as_percent_of_their_mean_size": 3.4}}}]}